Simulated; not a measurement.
{"formula": "CaZr(AsO4)2", "space_group": "I-4m2", "property": "dielectric response", "method": {"name": "r²SCAN perturbation theory, at 0 K", "program": "dft", "known_error": "In our tests against measurements, in r²SCAN, electronic permittivities under 5, in transition metals' compounds, were typically 10% off (4 crystals), and static ones under 20 were 4% off (85, mostly measured at room temperature)."}, "notes": ["The indices and the reflectance, at normal incidence, hold well below the gap and above the vibrations, and the polarisability is by Clausius and Mossotti's relation. A single permittivity is a mean over directions, and the single index and the reflectance follow from the mean electronic permittivity. The principal indices are listed lowest first, and the birefringence is their spread.", "Tensors have x along a and y in the plane of a and b, and a Born tensor is that of the atom at its site's listed position, with a row for each direction of the field. An element's sites are numbered in the structure's order.", "The listed frequencies are harmonic, at Γ and transverse, with each degenerate set given once. Stability away from Γ wasn't calculated.", "The static permittivity is for a cell that keeps its shape, so it leaves out any part from a piezoelectric strain.", "The remaining notes are on the crystal's structure and ground state.", "The gap in r²SCAN is typically 20 to 30% too narrow, by our tests."], "structure": {"cell": {"a": 6.945, "c": 6.153}, "sites": [["Ca", "2a", 0, 0, 0], ["Zr", "2c", 0, 0.5, 0.25], ["As", "2b", 0, 0, 0.5], ["As", "2d", 0, 0.5, 0.75], ["O", "8i", 0.1916, 0, 0.6693], ["O", "8i", 0.3234, 0, 0.0622]], "relaxed_in": "r²SCAN", "starting_structure": "a calculated one, made by putting other elements into a structure from the Materials Project or the Crystallography Open Database and relaxing it with the learned potential PET-OMat"}, "values": {"static_permittivity": 11.5, "electronic_permittivity": 3.63, "ionic_permittivity": 7.85, "refractive_index": 1.91, "principal_refractive_indices": [1.85, 1.85, 2.011], "birefringence": 0.16, "reflectance_below_the_gap": 0.097, "electronic_polarisability_Å3_per_formula_unit": 16.6, "static_permittivity_tensor": [[10.7, 0, 0], [0, 10.7, 0], [0, 0, 13.1]], "electronic_permittivity_tensor": [[3.42, 0, 0], [0, 3.42, 0], [0, 0, 4.04]], "born_charges_e": [{"site": "Ca", "mean": 2.56, "tensor": [[2.63, 0, 0], [0, 2.63, 0], [0, 0, 2.42]]}, {"site": "Zr", "mean": 5.51, "tensor": [[5.24, 0, 0], [0, 5.24, 0], [0, 0, 6.05]]}, {"site": "As1", "mean": 4.16, "tensor": [[4.18, 0, 0], [0, 4.18, 0], [0, 0, 4.11]]}, {"site": "As2", "mean": 3.43, "tensor": [[2.74, 0, 0], [0, 2.74, 0], [0, 0, 4.81]]}, {"site": "O1", "mean": -2.1, "tensor": [[-3.33, 0, -0.87], [0, -1.14, 0], [-0.79, 0, -1.85]]}, {"site": "O2", "mean": -1.81, "tensor": [[-1.92, 0, -0.2], [0, -1.01, 0], [-0.07, 0, -2.5]]}], "infrared_active_frequencies_cm-1": [136, 182, 190, 216, 257, 293, 317, 317, 342, 438, 439, 511, 767, 803, 834, 913], "permittivity_that_each_adds": [0.01, 0.12, 0.18, 3.04, 1.68, 0.03, 0.3, 0.62, 0.64, 0.0, 0.2, 0.08, 0.68, 0.18, 0.03, 0.06], "other_optical_frequencies_cm-1": [80, 215, 217, 350, 388, 507, 874, 896], "highest_polar_longitudinal_frequency_cm-1": 955}, "ground_state": {"method": "r²SCAN", "program": "dft", "energy_above_hull_meV_per_atom": 9, "magnetic_order": "none"}, "notes_on_the_results": {"notes": ["Of the 7.85 that the ions add to the mean permittivity, 3.04 comes from the vibration at 216 cm⁻¹ (kinetic energy 41% Zr, 38% O and 11% As), 1.68 from that at 257 cm⁻¹ (39% Zr, 38% O and 23% As) and 0.68 from that at 767 cm⁻¹ (81% O and 19% As). The lowest vibration that adds 0.1 or more is at 182 cm⁻¹ (58% O and 23% Zr), and adds 0.12. The polar vibrations' mean frequency, weighted by what each adds and taken over inverse squares, is 259 cm⁻¹.", "The lowest optical vibration's kinetic energy is 100% O, and the highest one's 83% O and 16% As."]}, "run_times": {"this_property": ["r²SCAN DFPT Γ-point phonons, permittivity and Born charges with their ground state (12 atoms, 4×4×4 k-mesh, further k-points of its own for the field's response): 21 s on 16 vCPUs (AMD EPYC)."]}}